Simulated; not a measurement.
{"formula": "Rb3PaSn2Te6", "space_group": "C2/m", "property": "orbital make-up of the electronic states", "method": {"name": "r²SCAN+rVV10, with Löwdin's projections of the states", "program": "our DFT code", "known_error": "In our tests on 61 crystals, our DFT code and VASP agreed within 0.05 eV on a centre and 1 point on a share nine times in ten, but another choice of orbitals often changes a share by 10 to 60% of itself, and typically moves a centre by 0.1 eV, or by 0.3 for an early metal's d and 0.7 for a metal's p."}, "notes": ["Our DFT code projects the states on free atoms' orbitals, made orthogonal by Löwdin's method, and our own script averages over energy, so counts and shares are approximate.", "A shell's centre is the mean energy of the middle 80% of its filled states, over all its element's atoms, and its marks are the means around their 10% and 90% points. Its count includes its share of the bonds, so a formally empty shell has one too.", "Energies are from the valence-band top, and states are counted down to −12 eV, or −17 for Rb 4p, Pa 6d, Sn 5s, Sn 5p, Te 5s and Te 5p. A shell may have gaps between its marks, so its centre is a mean and needn't be a level. Weight in a distant band can pull a mark far out, and the centre too.", "In reality the 5f states of Pa are much changed by spin–orbit coupling and by correlation, which are left out, so their figures are only a rough guide.", "The shares of the highest filled and the lowest empty state are means over any states that are degenerate with them. Those within 0.3 eV can differ, since a flatter band nearby can outweigh that state.", "The rest of the states lies in shells that aren't named, such as most elements' outer s, or in no orbital, as between the atoms. Most metals' empty p shells aren't projected on, so their neighbours' counts and shares take in part of that weight.", "The d shell of Pa is wide enough to take in part of the neighbours' states, so its weight in the filled states can be too high.", "These states are calculated without spin–orbit coupling, which would split Rb 4p, Sn 5p and Te 5p.", "The remaining notes are on the crystal's structure and ground state.", "Few compounds of Pa have been made, so a missing competing phase is likelier than usual.", "Without spin–orbit coupling, a narrow gap in r²SCAN+rVV10 of a compound of Sb, Te, Hg or Tl can be too wide as well as too narrow.", "With spin–orbit coupling a gap in r²SCAN+rVV10 is usually too narrow, so it needn't be nearer the real one than the gap without."], "values": {"filled_shells": {"Rb 4p": {"electrons_per_atom": 6.0, "centre_eV": -11.51, "lower_mark_eV": -11.7, "upper_mark_eV": -11.1}, "Pa 6d": {"electrons_per_atom": 2.9, "centre_eV": null, "lower_mark_eV": null, "upper_mark_eV": -0.8}, "Pa 5f": {"electrons_per_atom": 1.7, "centre_eV": -1.05, "lower_mark_eV": -2.3, "upper_mark_eV": -0.2}, "Sn 5s": {"electrons_per_atom": 1.9, "centre_eV": -5.51, "lower_mark_eV": -8.5, "upper_mark_eV": -0.4}, "Sn 5p": {"electrons_per_atom": 1.8, "centre_eV": null, "lower_mark_eV": null, "upper_mark_eV": -1.7}, "Te 5s": {"electrons_per_atom": 1.7, "centre_eV": -10.44, "lower_mark_eV": -11.3, "upper_mark_eV": -8.8}, "Te 5p": {"electrons_per_atom": 4.6, "centre_eV": -1.9, "lower_mark_eV": -3.7, "upper_mark_eV": -0.8}}, "shares_within_0.3_eV_of_the_valence_band_top_percent": {"Te 5p": 53, "Sn 5s": 20, "Pa 5f": 19, "Pa 6d": 4, "Sn 5p": 1, "the rest": 2}, "shares_within_0.3_eV_of_the_conduction_band_bottom_percent": {"Pa 5f": 92, "Te 5p": 4, "Sn 5p": 2, "the rest": 1}, "shares_of_the_highest_filled_state_percent": {"Te 5p": 56, "Pa 5f": 21, "Sn 5s": 21, "the rest": 3}, "shares_of_the_lowest_empty_state_percent": {"Pa 5f": 97, "Sn 5p": 1, "the rest": 1}}, "structure": {"cell": {"a": 7.99, "b": 13.821, "c": 8.671, "beta": 107.8}, "sites": [["Rb", "2a", 0, 0, 0], ["Rb", "4g", 0, 0.3262, 0], ["Pa", "2d", 0, 0.5, 0.5], ["Sn", "4h", 0, 0.1653, 0.5], ["Te", "4i", 0.2504, 0, 0.7015], ["Te", "8j", 0.2247, 0.3411, 0.6985]], "relaxed_in": "r²SCAN+rVV10", "starting_structure": "a calculated one from the Alexandria database"}, "ground_state": {"method": "r²SCAN+rVV10", "program": "our DFT code", "energy_above_hull_meV_per_atom": 0, "magnetic_order": "none"}, "notes_on_the_results": {"notes": ["Part of Pa 6d lies far down, among the s bands, which pull its lower mark down to −10.5 eV, and can pull its centre too, which comes out at −3.20 eV, so neither is given as a value.", "Part of Sn 5p lies far down, among the s bands, which pull its lower mark down to −9.8 eV, and can pull its centre too, which comes out at −3.41 eV, so neither is given as a value.", "The highest energy at which Rb 4p holds most of the states is −11.31 eV, with no empty range between that and the next filled states."]}, "run_times": {"this_property": ["Our DFT code, r²SCAN+rVV10 single point with density of states (12 atoms, 100 k-points, 567-point k-mesh for the density of states): 2.1 min on 16 vCPUs (Intel Xeon)."]}}